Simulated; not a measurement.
{"formula": "Rb2CdBr4", "space_group": "P2_1/m", "property": "spin–orbit splittings at the band edges", "method": {"name": "r²SCAN with spin–orbit coupling", "program": "dft", "known_error": "In our tests on 11 semiconductors with no atom heavier than tellurium, r²SCAN's split-off energies were typically 5% under the measured ones (in Carrier and Wei, arXiv:cond-mat/0403409), while its gaps are usually too narrow, and its spin splittings have had only one test against measurement (Sakano et al., arXiv:1205.3005)."}, "notes": ["The bands, and so the gap, were made self-consistent with spin–orbit coupling, with no atom moved.", "The crystal has an inversion, which with time reversal keeps every level twofold, so no band's spins are split.", "The remaining notes are on the crystal's structure and ground state.", "The gap of a halide in r²SCAN+rVV10 is typically 25 to 35% too narrow, by our tests."], "caution": "The crystal's structure or ground state is in some doubt; see the notes after the results.", "structure": {"cell": {"a": 7.568, "b": 7.536, "c": 9.487, "beta": 109.01}, "sites": [["Rb", "2e", 0.2139, 0.25, 0.052], ["Rb", "2e", 0.2678, 0.25, 0.5697], ["Cd", "2e", 0.7766, 0.25, 0.2036], ["Br", "2e", 0.5781, 0.25, 0.3791], ["Br", "2e", 0.5926, 0.25, 0.9197], ["Br", "4f", -0.0144, 0.0115, 0.7341]], "relaxed_in": "r²SCAN+rVV10", "starting_structure": "a calculated one from the Open Quantum Materials Database"}, "values": {"r²SCAN_gap_without_the_coupling_eV": 3.76, "r²SCAN_gap_with_the_coupling_eV": 3.69, "valence_top_at": "Γ", "conduction_bottom_at": "Γ", "valence_spin_splitting_meV": 0, "valence_spin_splitting_coefficient_α_eV_Å": 0, "conduction_spin_splitting_meV": 0, "conduction_spin_splitting_coefficient_α_eV_Å": 0}, "ground_state": {"method": "r²SCAN+rVV10", "program": "dft", "energy_above_hull_meV_per_atom": 37, "magnetic_order": "none"}, "notes_on_the_results": {"notes": ["Without the coupling, neither edge is a threefold level that lies clear of the other bands, so no split-off energy is given.", "The remaining notes are on the crystal's structure and ground state.", "Another structure of this formula, one built by analogy with a form of Rb₂CdCl₄, in space group I4/mmm, lies 6 meV per atom below the crystal."]}, "run_times": {"this_property": ["r²SCAN single point, 2 runs (14 atoms): 12 s (3×3×3 k-mesh) and 23 s (72 k-points) on 4 vCPUs (Intel Xeon).", "r²SCAN single point with band energies (14 atoms, 3×3×3 k-mesh, bands at 55 k-points): 24 s on 16 vCPUs (Intel Xeon).", "r²SCAN single point with band energies (14 atoms, 3×3×3 k-mesh, bands at 5 k-points): 9 s on 4 vCPUs (Intel Xeon).", "r²SCAN+SOC single point with band energies (14 atoms, 3×3×3 k-mesh, with a search for the band edges over many further k-points): 18 s on 16 vCPUs (Intel Xeon).", "Together these used 14 vCPU-minutes."]}}